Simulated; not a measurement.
{"formula": "CoTaTe5", "space_group": "Cmcm", "property": "relaxed structure and formation energy", "method": {"name": "r²SCAN+rVV10", "program": "dft", "known_error": "On layered crystals in our tests, it missed measured formation enthalpies by 0.08 eV per atom and volumes by 1.9% on average. Its competing phases and elements may have used any of our builds. Put on one zero, their energies agreed within 0.13 meV per atom in nine of ten, but about one magnetic run in fifty ended in another state."}, "notes": ["A learned potential took the relaxation's first steps, and DFT finished it. No distortion of lower symmetry was looked for, except any that an order of spins or orbitals brings, so the crystal may be unstable against one.", "The values with spin–orbit coupling rest on a further run, with no atom moved. All the others leave it out.", "The hull is built from a list of measured and predicted phases of these elements, in the same method. Most of those were relaxed by a learned potential and then loosely by DFT, which in a few left the potential's cell as it was.", "In our tests the cohesive energies of 22 transition metals missed by 0.4 eV per atom on average, and a compound carries its elements' errors in proportion.", "The states at the Fermi level are averaged over about 0.1 eV.", "A label such as Te1 counts that element's sites, in the structure's order.", "The formation energy is relative to ferromagnetic fcc Co (lower in r²SCAN+rVV10 than its usual form), bcc Ta and trigonal Te.", "Our list of phases has no other structure of this formula, so none was compared."], "structure": {"cell": {"a": 3.628, "b": 13.151, "c": 15.265}, "sites": [["Co", "4a", 0, 0, 0], ["Ta", "4c", 0, 0.4826, 0.25], ["Te", "4c", 0, 0.8219, 0.25], ["Te", "8f", 0, 0.0955, 0.1424], ["Te", "8f", 0, 0.3915, 0.071]], "relaxed_in": "r²SCAN+rVV10", "before_relaxation": {"source": "a calculated one, made by putting other elements into a structure from the Materials Project or the Crystallography Open Database and relaxing it with the learned potential PET-OMat", "space_group": "Cmcm", "cell": {"a": 3.672, "b": 13.753, "c": 15.332}, "sites": [["Co", "4a", 0, 0, 0], ["Ta", "4c", 0, 0.4907, 0.25], ["Te", "4c", 0, 0.8351, 0.25], ["Te", "8f", 0, 0.098, 0.1417], ["Te", "8f", 0, 0.3989, 0.0735]]}}, "values": {"formation_energy_eV_per_atom": -0.255, "energy_above_hull_meV_per_atom": 25, "cohesive_energy_eV_per_atom": 3.95, "band_gap_eV": 0.0, "states_at_fermi_level_per_eV_per_atom": 0.4, "unenhanced_sommerfeld_coefficient_mJ_per_K2_per_mol_of_atoms": 0.94, "density_g_per_cm3": 8.01, "volume_Å3_per_atom": 26.01, "magnetic_order": "none", "formation_energy_with_spin_orbit_eV_per_atom": -0.255, "band_gap_with_spin_orbit_eV": 0.0, "states_at_fermi_level_with_spin_orbit_per_eV_per_atom": 0.39, "dimensions_of_bonding": 2, "is_polar": false, "nearest_neighbours_Å": {"Co–Te": 2.51, "Ta–Te": 2.78}, "neighbours": {"Co": "6 Te (2 at 2.51 and 4 at 2.55 Å) [CoTe₆ octahedron, angles 85 to 95°]", "Ta": "8 Te (2 at 2.78, 4 at 2.86 and 2 at 2.98 Å) and 2 Ta at 3.63 Å", "Te1": "2 Ta at 2.78 Å (81° apart)", "Te2": "1 Co at 2.51 Å and 2 Ta at 2.86 Å", "Te3": "2 Co at 2.55 Å (91° apart) and 1 Ta at 2.98 Å"}, "shortest_distances_of_other_pairs_Å": {"Co–Co": 3.63}, "lowest_mixture_of_other_formulas": [{"formula": "CoTe2", "space_group": "Pnnm", "share_of_atoms": 0.429, "formation_energy_eV_per_atom": -0.192, "structure_is_from": "the Materials Project"}, {"formula": "TaTe4", "space_group": "P4/ncc", "share_of_atoms": 0.357, "formation_energy_eV_per_atom": -0.297, "structure_is_from": "the Materials Project"}, {"formula": "TaTe2", "space_group": "C2/m", "share_of_atoms": 0.214, "formation_energy_eV_per_atom": -0.428, "structure_is_from": "the Materials Project"}], "energy_above_that_mixture_meV_per_atom": 25}, "notes_on_the_results": {"notes": ["Through its 6 Te, Co shares edges with 2 Co and 4 Ta. Through its 8 Te, Ta shares faces with 2 Ta, and edges with 4 Co.", "The strongest bonds, judged by their lengths, form layers, and the shortest contact between those is Te–Te at 3.85 Å.", "No lower state came from starting with parallel or opposed spins."]}, "run_times": {"relaxation_and_ground_state": ["r²SCAN+rVV10 single point, 15 runs: from 10 s (14 atoms, 96 k-points, light settings) to 3.6 min (28 atoms, 48 k-points, spin-polarised, light settings) on 4 vCPUs, summing to 18 min.", "r²SCAN+rVV10 relaxation, 2 runs (14 atoms): 1.7 min (324 k-points, 4 steps) and 1.7 min (180 k-points, 7 steps) on 4 vCPUs (Intel Xeon 6975P-C).", "r²SCAN+rVV10 relaxation, 2 runs (spin-polarised): 7 s (14 atoms, 120 k-points, 9 steps) and 12 s (28 atoms, 60 k-points, 10 steps) on one H100 GPU.", "r²SCAN+rVV10 relaxation, 2 runs (spin-polarised): 50 s (14 atoms, 120 k-points, 9 steps) and 3.5 min (28 atoms, 60 k-points, 10 steps) on 16 vCPUs.", "r²SCAN+rVV10 single point with band energies (14 atoms, 225 k-points, bands at 150 k-points): 39 s on 16 vCPUs (Intel Xeon).", "r²SCAN+rVV10 single point with density of states (14 atoms, 54 k-points, 432-point k-mesh for the density of states): 27 s on 4 vCPUs (AMD EPYC 9R45).", "r²SCAN+rVV10+SOC single point with density of states (14 atoms, 54 k-points, 432-point k-mesh for the density of states): 5 s on one H100 GPU.", "Together these used 2.8 vCPU-hours and 24 s of an H100."]}}